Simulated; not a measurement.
{"formula": "Li2YScTe4", "space_group": "P2/m", "property": "refractive index and optical absorption", "method": {"name": "r²SCAN+rVV10 by independent particles, moved to HSE06's gap, without excitons, local fields, phonons or spin–orbit coupling", "program": "dft", "known_error": "In our tests on 54 crystals with direct gaps over 1.2 eV, it missed the refractive index measured below the gap by 3% on average, while Abbe numbers were about a quarter too high, and absorption near the edge was often only half the measured."}, "notes": ["If p, d or f levels of Te form a band edge, spin–orbit coupling mixes them, which can brighten a weak or forbidden transition, though not one that parity forbids, and can shrink the spread between polarisations.", "The onsets share the error of HSE06's gap. In our tests on 150 semiconductors to which it gave 1 to 4 eV, HSE06 missed the measured gap by 0.3 eV on average, and was up to about 1 eV too narrow in ionic ones.", "The remaining notes are on the crystal's structure and ground state.", "Without spin–orbit coupling, a narrow gap in r²SCAN+rVV10 of a compound of Sb, Te, Hg or Tl can be too wide as well as too narrow.", "With spin–orbit coupling a gap in r²SCAN+rVV10 is usually too narrow, so it needn't be nearer the real one than the gap without."], "caution": "Some of these results are doubtful; see the notes after them.", "structure": {"cell": {"a": 7.344, "b": 4.235, "c": 7.388, "beta": 109.28}, "sites": [["Li", "1a", 0, 0, 0], ["Li", "1e", 0.5, 0.5, 0], ["Y", "1f", 0, 0.5, 0.5], ["Sc", "1g", 0.5, 0, 0.5], ["Te", "2m", 0.261, 0, 0.7526], ["Te", "2n", 0.2615, 0.5, 0.254]], "relaxed_in": "r²SCAN+rVV10", "starting_structure": "a calculated one from the Alexandria database"}, "values": {"refractive_index_at_long_wavelengths": 2.86, "electronic_permittivity": 8.18, "refractive_index_at_589_nm": 3.46, "refractive_index_at_589_nm_by_polarisation": {"perpendicular to the ab plane": 3.12, "along b": 3.58, "along a": 3.65}, "birefringence_at_long_wavelengths": 0.182, "birefringence_at_589_nm": 0.526, "abbe_number": null, "onset_of_direct_absorption_at_1_per_μm_eV": 2.19, "onset_above_band_gap_eV": 0.8, "onset_of_direct_absorption_at_10_per_μm_eV": 2.38, "direct_absorption_at_589_nm_per_μm": 0.49, "efficiency_of_an_ideal_solar_cell_0.5_μm_thick_by_direct_absorption_percent": 14.5}, "ground_state": {"method": "r²SCAN+rVV10", "program": "dft", "energy_above_hull_meV_per_atom": 16, "magnetic_order": "none"}, "notes_on_the_results": {"notes": ["Every transition is moved up by 0.40 eV, which makes the least direct gap 1.39 eV, as in HSE06. That is also its band gap.", "The transition across r²SCAN+rVV10's least direct gap, at Γ, is weak: its Kane energy 2|p|²/m is 0.03 eV, as a mean over polarisations. That is summed over the 2 transitions within about 0.03 eV of the lowest. The first transition at that point whose mean Kane energy is 1 eV or more lies 0.81 eV higher.", "Direct absorption that is under 1 per μm, but can still matter in a thick piece, begins at the least direct gap of 1.39 eV.", "Some polarisation reaches 1 per μm at 1.92 eV, and at 2.32 eV all of them do, a spread of 0.40 eV. The first polarisation lies along b and the last perpendicular to the ab plane, 90° apart.", "Up to 8 eV, the mean ε₂, smoothed by 0.1 eV, has peaks of 13 at 2.9 eV, 8.9 at 4.2 eV and 9.2 at 6.5 eV.", "Light of 589 nm lies above the direct gap, so the index there is the real part of a complex one, which we haven't tested and which can change fast with the wavelength. The mean index rises by 0.6084 from 656 to 486 nm, for an Abbe number of 4.1, which doesn't count, since the crystal absorbs at or near those wavelengths.", "Sunlight (AM1.5G) offers 33.5 mA/cm² above the band gap of 1.39 eV, of which a film 500 nm thick on a mirror, with no reflection at its front, absorbs 14.8. With only the radiative loss of a perfect absorber with that gap, a film's efficiency would be 14.5%.", "Spin–orbit coupling, which is left out, narrows the least direct gap by 0.33 eV, and may move the onsets by as much. The absorption at 589 nm could then be much stronger. A solar cell's efficiency could be far from this one."]}, "run_times": {"this_property": ["HSE06 single point with band energies (8 atoms, 80 k-points, bands at 5 k-points): 18 s on 16 vCPUs (Intel Xeon).", "r²SCAN+rVV10 single point with independent-particle optics (8 atoms, 144 k-points, 72-point k-mesh for the optics, 96 bands, k·p interpolation between the k-points): 72 s on 4 vCPUs (Intel Xeon).", "r²SCAN+rVV10 single point with independent-particle optics (8 atoms, 144 k-points, 1 k-point for the optics, 23 empty bands): 28 s on 4 vCPUs (Intel Xeon).", "Together these used 11 vCPU-minutes."]}}